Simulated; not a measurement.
{"material": "amorphous Si₈₃N₁₇ at 2.444 g/cm³", "family": "covalent amorphous films", "design": {"base": "Si", "second": "N", "second_percent": 17, "third": null, "third_percent": 0, "fourth": null, "fourth_percent": 0, "packing": 99}, "nominal_atomic_percent": {"N": 17.0, "Si": 83.0}, "method": "One cell of this glass, which learned potentials quenched from the melt and DFT then relaxed. One cell's values scatter about the glass's. Springs hindered gas molecules from forming while it was hot, and where there is Si they also hinder any O from bonding to C or H. The density is an input. So fast a quench leaves far more dangling bonds than a real film has, and the composition may really crystallise or unmix. VASP then calculated the cells in r²SCAN+rVV10 at one k-point, without spin. A cell counts as relaxed if no force is over 0.15 eV/Å. A learned potential proposes how the ions follow a strain or a field, and directions in which it slides are pinned. That can leave one cell's modulus a fifth too high. The moduli are Voigt's averages, an upper bound. Neighbours are counted within 0.4 Å of the sum of their covalent radii but not across four-membered rings, and their means are over the atoms other than hydrogen. The mean bond length averages each kind of bond's median, and leaves out bonds to hydrogen. The formation energy is from the elements' crystals and molecules, whose runs had their own cutoff and k-meshes, with no correction. The electrons' responses are plain r²SCAN's. The spectrum is of independent electrons on a finer mesh, with the empty bands raised by HSE06's shift. The index is at 633 nm, from ε∞ in a finite field, with that spectrum's dispersion. A defect's absorption can pull a cell's index below √ε∞.", "check_against_measurements": {"summary": "Against measurements on deposited films, at their measured densities, this method's mean error, and its root-mean-square error in a change, were: Young's modulus 15% high and 31% (9 cases, and 4 with no value); index 31% high and 76% (10 cases, and 7 with no value); dielectric constant κ 4% low and 23% (13 cases, and 1 with no value). Over amorphous materials of all sorts, they were 1% high and 2% for 50 bond lengths, and 1% high and 13% for 53 coordination numbers. The index did no better than predicting no change. No formation energy or thermal conductivity was compared.", "properties": {"Young's modulus": {"bar": "missed, with an error in a change of 31%, against a bar of 22% and 143% for predicting no change", "least_change_taken_as_resolved": "37%"}, "dielectric constant κ": {"bar": "missed, with an error in a change of 23%, against a bar of 15% and 40% for predicting no change", "least_change_taken_as_resolved": "27%"}, "mean bond length": {"bar": "missed, with an error in a change of 2.7% among films, against a bar of 2% and 22% for predicting no change", "least_change_taken_as_resolved": "4%"}, "mean coordination number": {"bar": "missed, with an error in a change of 13% (15% among films), against a bar of 10% and 69% for predicting no change", "least_change_taken_as_resolved": "17%"}}, "failed": {"refractive index": "an error in a change of 76%, against a bar of 3.5% and 18% for predicting no change"}}, "atoms_in_the_cell": {"N": 18, "Si": 86}, "density_g_per_cm3": 2.444, "youngs_modulus_gpa": 124.207, "mean_coordination": 3.75, "mean_bond_length_angstrom": 2.192, "formation_energy_ev_per_atom": -0.078, "pressure_gpa": -0.747, "bulk_modulus_gpa": 81.286, "shear_modulus_gpa": 49.869, "hse06_gap_between_levels_at_gamma_ev": 0.285, "failures": ["It gave no response to a field. Its ε∞ was very uneven or far too large, as a level in the gap can make it, and is left out."], "structure_from_the_learned_potential": {"cubic_cell_side_angstrom": 12.192, "positions_angstrom": {"N": [[11.408, 6.468, 1.998], [0.188, 11.572, 2.787], [11.831, 10.995, 0.221], [10.411, 3.783, 1.254], [0.863, 5.541, 12.146], [2.256, 9.563, 11.983], [12.146, 1.604, 0.812], [4.555, 10.802, 0.724], [0.639, 10.229, 9.975], [5.844, 3.733, 6.615], [2.145, 12.146, 0.882], [1.286, 7.61, 10.282], [3.068, 11.831, 10.557], [0.633, 4.03, 2.349], [12.07, 8.311, 0.179], [11.391, 1.841, 3.475], [0.567, 0.869, 10.197], [8.24, 5.348, 6.874]], "Si": [[3.064, 11.047, 12.131], [6.308, 10.592, 8.466], [11.206, 8.21, 1.698], [8.585, 2.29, 8.163], [4.773, 1.525, 4.498], [8.945, 0.829, 0.621], [9.172, 10.522, 10.263], [4.281, 10.141, 7.274], [8.574, 6.479, 11.943], [11.649, 2.805, 2.023], [9.417, 3.073, 12.137], [11.713, 10.017, 3.316], [5.99, 7.024, 5.229], [8.148, 1.483, 2.746], [7.161, 9.06, 2.206], [0.283, 2.127, 11.359], [3.482, 3.06, 11.97], [11.379, 1.181, 9.13], [9.362, 4.701, 5.661], [11.231, 8.823, 7.637], [2.588, 1.695, 3.62], [1.973, 3.963, 3.453], [7.43, 4.324, 0.223], [0.708, 5.636, 1.681], [10.06, 10.937, 0.147], [0.462, 0.655, 3.943], [1.535, 4.172, 11.258], [5.699, 9.546, 0.375], [2.892, 7.988, 4.653], [9.901, 1.1, 4.186], [11.418, 7.621, 5.702], [9.093, 8.794, 0.962], [3.187, 1.268, 1.396], [7.425, 3.707, 2.525], [3.148, 6.054, 6.068], [7.071, 10.321, 4.18], [9.288, 7.889, 4.762], [8.567, 5.585, 3.515], [7.889, 7.056, 6.512], [1.552, 11.682, 9.675], [6.006, 1.6, 10.125], [11.476, 5.41, 6.362], [4.82, 7.545, 11.785], [9.814, 2.397, 6.159], [5.247, 0.119, 1.292], [2.666, 6.539, 2.759], [4.726, 6.41, 1.617], [9.625, 10.676, 4.567], [5.279, 2.07, 6.716], [5.08, 4.845, 5.457], [1.642, 3.172, 7.408], [0.97, 8.802, 8.974], [10.302, 3.109, 9.871], [5.663, 5.34, 9.276], [6.673, 7.123, 10.361], [6.777, 0.769, 8.06], [7.114, 4.288, 7.694], [6.897, 10.55, 10.788], [0.546, 9.735, 11.664], [3.484, 6.157, 8.389], [1.525, 4.832, 9.036], [6.3, 0.17, 3.368], [0.437, 11.953, 6.1], [1.384, 4.631, 5.645], [11.32, 5.028, 8.762], [5.614, 3.744, 10.993], [5.0, 9.157, 5.193], [6.887, 0.426, 11.852], [7.437, 8.393, 8.431], [0.855, 9.142, 5.029], [0.459, 12.135, 1.189], [5.333, 3.584, 3.511], [3.315, 1.681, 7.92], [3.849, 4.307, 1.914], [10.295, 6.532, 10.281], [2.829, 8.328, 10.857], [9.616, 8.499, 9.238], [0.134, 6.932, 11.357], [3.724, 1.239, 10.22], [2.421, 11.762, 7.434], [3.247, 8.509, 8.553], [6.61, 6.922, 2.986], [9.995, 5.478, 1.679], [10.617, 10.889, 6.739], [11.971, 1.875, 7.019], [9.602, 12.038, 8.54]]}}, "structure_relaxed_by_dft": {"cubic_cell_side_angstrom": 12.192, "positions_angstrom": {"N": [[11.399, 6.488, 1.972], [0.143, 11.582, 2.769], [11.836, 11.003, 0.192], [10.399, 3.808, 1.229], [0.853, 5.543, 12.156], [2.239, 9.548, 11.978], [12.131, 1.614, 0.798], [4.539, 10.797, 0.731], [0.628, 10.202, 9.947], [5.909, 3.724, 6.584], [2.131, 12.153, 0.866], [1.296, 7.584, 10.276], [3.038, 11.797, 10.545], [0.609, 4.046, 2.36], [12.058, 8.311, 0.155], [11.379, 1.852, 3.474], [0.5, 0.829, 10.178], [8.271, 5.395, 6.885]], "Si": [[3.047, 11.033, 12.128], [6.305, 10.574, 8.515], [11.179, 8.221, 1.665], [8.598, 2.484, 8.204], [4.77, 1.542, 4.494], [8.985, 0.838, 0.621], [9.173, 10.481, 10.279], [4.277, 10.157, 7.307], [8.564, 6.423, 11.959], [11.628, 2.826, 2.015], [9.399, 3.075, 12.127], [11.691, 10.011, 3.284], [6.041, 7.037, 5.256], [8.162, 1.497, 2.74], [7.199, 9.052, 2.169], [0.265, 2.104, 11.337], [3.446, 3.016, 11.967], [11.304, 1.183, 9.129], [9.355, 4.706, 5.649], [11.247, 8.8, 7.624], [2.59, 1.683, 3.609], [1.959, 3.944, 3.467], [7.381, 4.273, 0.192], [0.699, 5.652, 1.693], [10.068, 10.945, 0.155], [0.45, 0.655, 3.931], [1.512, 4.173, 11.268], [5.684, 9.526, 0.381], [2.912, 8.011, 4.669], [9.893, 1.122, 4.21], [11.449, 7.599, 5.688], [9.09, 8.763, 0.89], [3.186, 1.271, 1.381], [7.399, 3.713, 2.503], [3.163, 6.044, 6.053], [7.049, 10.335, 4.138], [9.327, 7.896, 4.775], [8.572, 5.59, 3.523], [7.93, 7.113, 6.527], [1.528, 11.662, 9.655], [6.005, 1.533, 10.14], [11.477, 5.393, 6.338], [4.805, 7.498, 11.825], [9.851, 2.445, 6.191], [5.242, 0.123, 1.28], [2.655, 6.537, 2.8], [4.729, 6.423, 1.69], [9.586, 10.591, 4.556], [5.369, 2.053, 6.703], [5.119, 4.871, 5.45], [1.697, 3.169, 7.453], [0.986, 8.769, 8.962], [10.312, 3.163, 9.871], [5.656, 5.348, 9.278], [6.673, 7.104, 10.403], [6.913, 0.747, 8.12], [7.119, 4.358, 7.688], [6.89, 10.529, 10.821], [0.537, 9.73, 11.646], [3.501, 6.155, 8.374], [1.559, 4.857, 9.052], [6.297, 0.202, 3.357], [0.426, 12.022, 6.118], [1.392, 4.607, 5.654], [11.346, 5.074, 8.748], [5.572, 3.693, 10.972], [5.023, 9.147, 5.249], [6.921, 0.413, 11.883], [7.415, 8.388, 8.463], [0.87, 9.148, 4.999], [0.446, 12.139, 1.171], [5.316, 3.61, 3.505], [3.388, 1.661, 7.917], [3.799, 4.336, 1.944], [10.271, 6.524, 10.278], [2.831, 8.305, 10.88], [9.623, 8.473, 9.219], [0.116, 6.92, 11.338], [3.723, 1.2, 10.226], [2.415, 11.776, 7.424], [3.269, 8.509, 8.576], [6.641, 6.942, 3.006], [9.965, 5.51, 1.663], [10.624, 10.873, 6.703], [11.99, 1.922, 7.061], [9.534, 11.96, 8.489]]}}, "run_times": ["melt and quenches on learned NEPs in LAMMPS, and an anneal on PET-MAD-S 1.6, 6 runs (97 to 104 atoms): 4,519 to 6,346 s each on 4 vCPUs (AMD EPYC, Intel Xeon).", "r²SCAN+rVV10 relaxation in VASP, 6 runs (97 to 104 atoms): 559 to 1,216 s each on 16 vCPUs (AMD EPYC).", "r²SCAN response to a field in VASP, 3 runs (97 to 104 atoms): 2,479 to 4,710 s each on 16 vCPUs (AMD EPYC).", "r²SCAN+rVV10 force constants in VASP, 3 runs (97 to 104 atoms): 716 to 1,549 s each on 16 vCPUs (AMD EPYC).", "r²SCAN+rVV10 elastic constants in VASP, 6 runs (97 to 104 atoms): 712 to 1,656 s each on 16 vCPUs (AMD EPYC, Intel Xeon).", "HSE06 levels in VASP, 4 runs (97 to 104 atoms): 109 to 160 s each on 16 vCPUs (AMD EPYC).", "r²SCAN optical spectrum in VASP, 4 runs (97 to 104 atoms): 328 to 920 s each on 16 vCPUs (AMD EPYC, Intel Xeon).", "r²SCAN response to a field in VASP, with no result: 44 s on 16 vCPUs (Intel Xeon)."]}